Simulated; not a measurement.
{"fragment": "RuO2", "formula": "RuO2", "face": "Ru(10-15)", "about": "Part of a network of reactions for the thermal atomic layer deposition of Ru on itself. The slab was cut from the crystal at rev-vdW-DF2's lattice (a = 2.711, c = 4.276 Å), and is 7.2 Å thick, with its lowest 50% of atoms held. It has narrow (0001) terraces, between steps of both close-packed sorts. In rev-vdW-DF2's tests of this slab with Cl, CO and an adatom, a finer k-mesh than the energies' moved an energy of adsorption by up to 0.01 eV (0.6%), a wider cell (where the site was the same) by 0.01 eV (0.6%), and more held layers by 0.13 eV (7.0%), where the percentages are of those energies' mean size.", "method": "Plane-wave PAW DFT. rev-vdW-DF2 made the structures and vibrations, from starts that learned potentials proposed, and r²SCAN+rVV10, optB88-vdW and RPBE are single points on those structures. optB88-vdW is close kin to rev-vdW-DF2, so their agreement shows little, and RPBE has no dispersion, so it binds large fragments too weakly. A star marks what is adsorbed. Each fragment is alone in its cell on a clean face, where a film that grows is crowded and rough. Energies are electronic, with no zero-point energy unless they say so. The slab is Ru80, with its lowest 40 atoms held, in a cell of 1.35 nm² by 22.5 Å, with a dipole correction. Its k-mesh is 2×2 shifted for structures and 3×3 for energies, which are extrapolated from a Gaussian smearing of 0.2 eV. Each energy had a search for lower electronic states. rev-vdW-DF2's also tested for a magnet, and the other methods have spin only where it found one. Free molecules and solids were relaxed in rev-vdW-DF2 too, in cells and meshes of their own, and each method has one cutoff for them and the slab. Atoms count as bonded within 1.22 times the sum of their covalent radii plus 0.1 Å, and hollows of different stacking aren't told apart. Wavenumbers are with the slab held still, so by the reduced mass the stretch of a bond to one of its atoms is too low, by up to about half where that atom is much the lighter.", "search": "The learned potential PET-MAD relaxed 112 starts, which were made by docking it at random sites. It then tried 64 changes to the lowest. Another learned potential relaxed 144 more starts. DFT relaxed 5 of the proposed structures.", "known_errors": ["Against 9 binding energies of H, O and small molecules on Ru, Rh and Ir, derived from measurements, the mean absolute error was 0.33 eV (29% of the mean size) in rev-vdW-DF2, 0.49 (43%) in r²SCAN+rVV10, 0.33 (29%) in optB88-vdW and 0.29 (25%) in RPBE. In rev-vdW-DF2, all of them were too strong. RPBE's error is mostly that of NH₃ and two alkanes, which it binds too weakly or not at all. In rev-vdW-DF2, 7 differences between them of over 0.2 eV (0.61 on average) were 25% off, and 100% had the right sign. So rev-vdW-DF2 missed our pass mark (0.2 eV and 25%, with differences under 50% off and 85% right in sign). Trends between faces are barely tested. No measured case had a halogen, a precursor or a large ligand, or was on Mo or a compound.", "In all 26 whole reactions that were checked against tabulated enthalpies (of metal halides, carbonyls and RuO₄), all four methods put the way from the gaseous precursor to the film too far uphill, by a mean 1.6 to 1.9 eV a molecule (47% to 57% of the mean size). Their spread doesn't show this error, and how it's shared among the steps is unknown.", "A random 75 early fragments were searched again, about three times as hard and from another seed. In rev-vdW-DF2 that found a state over 0.1 eV lower (3% of a mean formation energy) in 6 of them, by at most 0.8 eV. The larger ones among them had had about 50 to 65 starts on PET-MAD, where later ones have 112."], "first_starts_that_became_something_else_on_PET-MAD": {"RuO* + O*": 1}, "adsorption_energy_eV": {"reaction": "RuO2(g) → RuO2*", "rev-vdW-DF2": -6.56, "r²SCAN+rVV10": -7.08, "optB88-vdW": -6.43, "RPBE": -5.17, "range": "1.91 eV, 30% of their mean size (0.65 eV without RPBE)", "signs": "agree"}, "formation_energy_eV": {"reaction": "Ru(solid) + 2 H2O(g) → RuO2* + 2 H2(g)", "rev-vdW-DF2": -0.53, "r²SCAN+rVV10": -0.58, "optB88-vdW": -0.66, "RPBE": 0.1, "range": "0.76 eV, 163% of their mean size (0.13 eV without RPBE)", "signs": "differ, but only by RPBE's"}, "desorption": {"about": "Whole, by detailed balance with an ideal gas, assuming that every collision sticks with no barrier, on 15 sites a nm². It may react sooner. The adsorbate's atoms vibrate harmonically on a rigid slab, with imaginary modes and those under 50 cm⁻¹ raised to that, which understates the entropy of what is loosely bound.", "°C": [200, 300, 400], "rev-vdW-DF2_zero_point_change_on_adsorbing_eV": 0.04, "free_energy_of_adsorption_at_10_Pa_eV": {"rev-vdW-DF2": [-5.18, -4.9, -4.63], "r²SCAN+rVV10": [-5.7, -5.42, -5.15], "optB88-vdW": [-5.04, -4.77, -4.49], "RPBE": [-3.79, -3.51, -3.24]}, "log10_rate_constant_per_s": {"rev-vdW-DF2": [-51.3, -39.3, -30.9], "r²SCAN+rVV10": [-56.9, -43.9, -34.8], "optB88-vdW": [-49.9, -38.1, -29.9], "RPBE": [-36.5, -27.1, -20.5], "range": [20.4, 16.8, 14.3], "range_without_RPBE": [7.0, 5.8, 4.9]}}, "in_rev-vdW-DF2": {"bonded": "Ru to 5 Ru; O to 2 Ru; O to 1 Ru", "bonds_to_the_slab_Å": {"Ru1–Ru(s)": [2.57, 2.57, 2.59, 2.6, 2.78], "O2–Ru(s)": [2.05, 2.05], "O3–Ru(s)": [1.99]}, "own_bonds_Å": {"Ru1–O2": 1.96, "Ru1–O3": 1.84}, "bader_charge_e": -1.02, "bader_charges_e": {"Ru1": 0.66, "O2": -0.86, "O3": -0.82}, "work_function_eV": {"clean": 4.87, "with_it": 5.1}, "d_band_centre_of_the_bonded_atoms_when_clean_eV": -1.45, "largest_move_of_a_slab_atom_Å": 0.09, "wavenumbers_cm-1": "94 125 172 194 308 360 380 564 615", "poses_and_their_eV_above_it_on_the_structures_mesh": [["Ru to 5 Ru; O to 2 Ru; O to 1 Ru", 0.0], ["Ru to 5 Ru; O to 2 Ru (×2)", 0.01], ["Ru to 5 Ru; O to 2 Ru (×2)", 0.02], ["Ru to 5 Ru; O to 2 Ru; O to 1 Ru", 0.1], ["Ru to 5 Ru; O to 1 Ru; O to 2 Ru", 0.12]], "structure_Å": "Ru1 0.00 0.00 0.68; O2 1.79 0.20 1.46; O3 -1.76 -0.20 1.19; Ru(s) 0.01 -1.42 -1.49; Ru(s) -0.29 1.39 -1.49; Ru(s) -2.41 -0.26 -0.69; Ru(s) 2.20 -1.09 -0.08; Ru(s) 1.91 1.54 -0.08"}, "run_times": ["a search for a fragment's poses with the learned potential PET-MAD (83 atoms): 521 s on 16 vCPUs (AMD EPYC).", "relaxations with a learned potential, and not DFT (83 atoms): 20 s on one shared H100.", "rev-vdW-DF2 relaxation of a slab, 6 runs (80 to 83 atoms): 45 to 241 s each on 16 vCPUs (AMD EPYC, Intel Xeon).", "rev-vdW-DF2 single point on a slab, with a search for lower electronic states, 4 runs (80 to 83 atoms): 29 to 1,111 s each on 16 vCPUs (AMD EPYC, Intel Xeon).", "r²SCAN+rVV10 single point on a slab, with a search for lower electronic states, 2 runs (80 to 83 atoms): 156 to 658 s each on 16 vCPUs (AMD EPYC, Intel Xeon).", "optB88-vdW single point on a slab, with a search for lower electronic states, 2 runs (80 to 83 atoms): 54 to 91 s each on 16 vCPUs (AMD EPYC).", "RPBE single point on a slab, with a search for lower electronic states, 2 runs (80 to 83 atoms): 37 to 163 s each on 16 vCPUs (AMD EPYC, Intel Xeon).", "rev-vdW-DF2 force constants of an adsorbate by finite differences in the DFT code (83 atoms): 311 s on 16 vCPUs (AMD EPYC)."]}